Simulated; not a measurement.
{"formula": "CuSi2P3", "space_group": "Imm2", "property": "vacancy", "of": {"defect": "Cu vacancy", "charge": 0}, "method": {"name": "r²SCAN supercell, relaxed in a fixed cell", "program": "dft", "known_error": "In 25 pure metals the vacancy's energy was 0.3 eV from the measured one on average and up to 1.1 eV off; no alloy or metallic compound was checked, and of magnetic compounds only two oxides, whose O vacancies were 0.3 and 0.9 eV too high."}, "notes": ["It is in a supercell of 54 atoms that repeats every 11.0 Å.", "In the compound the chemical potential of Cu is at most its element's, and wherever it is lower, the vacancy costs less by as much."], "caution": "Some of these results are doubtful; see the notes after them.", "structure": {"cell": {"a": 3.682, "b": 11.034, "c": 5.274}, "sites": [["Cu", "2a", 0, 0, 0], ["Si", "4d", 0, 0.3367, 0.0096], ["P", "2b", 0, 0.5, 0.2521], ["P", "4d", 0, 0.1664, 0.2505]], "relaxed_in": "r²SCAN", "starting_structure": "a calculated one from the Alexandria database"}, "values": {"formation_energy_with_its_atom_put_in_its_element_eV": 1.05, "the_same_with_no_atom_moved_eV": 1.24, "element_as": "fcc Cu (space group Fm-3m)", "change_of_net_moment_muB": 0.0}, "ground_state": {"method": "r²SCAN", "program": "dft", "energy_above_hull_meV_per_atom": 5, "magnetic_order": "none"}, "notes_on_the_results": {"notes": ["Relaxing moves the nearest atoms: 4 P by 0.10 Å inwards on average.", "The defect shifts the Fermi level of so small a cell, so the energy can lie 0.5 eV above a lone defect's.", "A learned potential (PET-OMat) gave DFT its first guess, and found no other low minimum by pushing the atoms around this vacancy.", "The remaining notes are on the crystal's structure and ground state.", "The crystal lies 5 meV per atom above another structure of this formula, one from Alexandria in space group Cc.", "The ground state's bands, in r²SCAN, touch or overlap only slightly, and that functional can close a real gap."]}, "run_times": {"this_property": ["The learned potential PET-OMat, relaxations of a supercell with a vacancy (53 atoms, 1 defect position): 34 s on 16 vCPUs (AMD EPYC).", "r²SCAN relaxation in a fixed cell, 2 runs (16 k-points, 4 steps): 1.7 min (54 atoms) and 2.6 min (53 atoms) on 16 vCPUs (Intel Xeon).", "r²SCAN single point, 4 runs (53 atoms): from 48 s (16 k-points) to 2.5 min (144 k-points) on 16 vCPUs, summing to 6.0 min.", "r²SCAN single point, 2 runs (6 atoms): 6 s (144 k-points) and 23 s (1,296 k-points) on 4 vCPUs (Intel Xeon).", "Together these used 2.9 vCPU-hours.", "Its runs, timed or not, include those on the perfect crystal, but not any shared ones behind its element's energy."]}}